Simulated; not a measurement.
{"property": "the formation energy and dipole of a step, from a vicinal face", "crystal": "fcc Rh", "terrace": "(110)", "step": "the step along [001]", "vicinal_face": "(210)", "PBEsol_sizes_ang": {"terraces' width": 4.0, "step's period": 3.77, "step's height": 1.33}, "series": ["The step along [001] on Rh(110), by the terraces' width", "The step along [001] between (110) terraces, on the (210) faces of fcc crystals, by the crystal"], "method": "Plane-wave PAW DFT in VASP 6.6.1, in r²SCAN+rVV10, PBEsol, RPBE and LDA, with the dataset Rh (made for PBE), a cutoff of 400 eV and 0.3 eV of first-order Methfessel–Paxton smearing, from which the energies are extrapolated to none. In rVV10, b is 11.95. PBEsol relaxed the atoms, keeping their symmetry, until no force passed 0.009 eV/Å, with rough real-space projectors and 48 k-points in the whole zone. Each method's energy is a single point on that structure, stretched to the method's own bulk lattice, on 240 k-points in PBEsol and as dense a mesh in the others. Each slab's energy includes a small correction for the truncation of its Ewald sum. The runs have no spin. There is no spin–orbit, zero-point or thermal term. No reconstruction was tried, though some real faces and edges have one.", "definitions": "A vicinal face is a regular staircase of terraces and steps, each one layer high. The step's energy is the face's energy less that of its terraces, for each period or length of step, so it includes the steps' interaction at this spacing. The terraces' part is read from a straight line through the energies of relaxed flat slabs of 6 to 19 layers, whose single points have 1080 k-points, at as many Rh atoms for the area projected on the terrace. That fit, and the mean that gives the terrace's work function, weight the thicker slabs more. The dipole is the fall in the work function from the flat terrace's, times the face's area for each period of step and the vacuum's permittivity, and is positive with its positive end outward. Each slab was cut from the bulk crystal with a centre of inversion, so that its two faces are alike, and no atom is held. Lengths are in Å, and atoms are listed from the outermost in. Neighbours are those within 3.20 Å as cut. An atom's move and the mean change in its distances to them are from the slab as cut. Its d centre is the mean energy of its filled d states, relative to the Fermi level.", "known_errors": "This method missed our check against 13 measured step energies, some of which are free energies at high temperature. r²SCAN+rVV10's median error was 17% (PBEsol 11%, LDA 14%, RPBE 41%), within our mark of 20%, but only 61% of clearly different pairs came in the right order, where we asked for 80%. Its eight values on Cu, Ag, Pt and Pb were all within 20%, and two on TiN(100) within 31%. On Nb(110) it was five times the measured value, whose surface probably held oxygen. Its dipoles were 28% under the measured one on Cu(111), and 76% under on Pt(111). In PBEsol tests, steps' energies on Cu(111), Cu(100), Ru(0001), Mo(110) and Ir(111) stayed within ±1.5% in slabs 16 to 24 Å thick. Al's were up to 17% higher at 18 Å than at 24 Å with a denser k-mesh and wider smearing, and their dipoles were up to 3.5 times as large, or of the other sign. From 24 to 36 Å, four of Al's then stayed within ±3%, though their dipoles still moved by 10 to 28%. One on Ir(110) varied by ±9% from 18 to 30 Å, one on Pb(100) by ±10% from 18 to 24 Å, and one on Pb(111) by ±13% from 18 to 36 Å. On wide terraces of Cu and Ag, a k-mesh 1.7 times as dense each way moved them by 1 to 3%. Relaxing in each method moved those on Cu, Ru, Mo and TiN(100) by at most 0.5%. None of 13 steps found a lower structure when shaken in a cell twice as long.", "step_energy_meV_per_period": {"r²SCAN+rVV10": 315, "PBEsol": 309, "RPBE": 252, "LDA": 322}, "step_energy_meV_per_ang": {"r²SCAN+rVV10": 83.1, "PBEsol": 81.8, "RPBE": 65.6, "LDA": 85.9}, "changes_in_PBEsol's_energy_per_period_in_numerical_checks": {"a slab about 13 Å thick in place of 18": "+5 meV (2%)", "a k-mesh about 1.25 times as coarse each way": "+0 meV (0%)", "the two flat slabs of the nearest thicknesses in place of the line through all": "-1 meV (0%)"}, "trial_with_spin": "In r²SCAN+rVV10, on the relaxation's k-mesh and begun with 1 μB on each transition-metal atom, the thinner slab kept up to 0.59 μB on an atom, and changed in energy by -5 meV for each period of step, with its terrace and all that lies beneath.", "vicinal_face's_surface_energy_J_per_m2": {"r²SCAN+rVV10": 3.166, "PBEsol": 3.039, "RPBE": 2.277, "LDA": 3.257}, "vicinal_face's_work_function_eV": {"r²SCAN+rVV10": 4.66, "PBEsol": 4.7, "RPBE": 4.42, "LDA": 4.97}, "step_dipole_debye_per_period": {"PBEsol": -0.006, "RPBE": -0.008, "LDA": -0.005}, "change_in_PBEsol's_dipole_on_the_thinner_slab": "-0.008 debye", "in_PBEsol": {"missing_neighbours_per_period_beyond_the_terraces'": 1.0, "estimate_from_the_terrace's_energy_and_square_roots_of_neighbour_counts_meV_per_period": 332, "fall_in_the_step's_energy_by_relaxation_meV_per_period": 1, "slab": {"face": "(210)", "atoms": {"Rh": 20}, "thickness_in_the_terrace's_layers": 13.3, "cell_ang": [[3.774, 0.0, 0.0], [1.887, 4.219, 0.0], [0.0, 0.0, 28.0]], "upper_face's_atoms_that_lack_neighbours": ["Rh at 1.89 2.97 21.88; 6 neighbours; moved by +0.00 +0.01 -0.14; bonds -2.5%; d centre -2.16 eV", "Rh at 1.89 0.42 21.13; 9 neighbours; moved by +0.00 +0.00 -0.05; bonds -1.0%; d centre -2.66 eV", "Rh at 3.77 2.09 20.37; 11 neighbours; moved by +0.00 -0.02 +0.04; bonds -0.5%; d centre -2.95 eV"]}}, "terrace's_surface_energy_J_per_m2": {"r²SCAN+rVV10": 3.007, "PBEsol": 2.876, "RPBE": 2.143, "LDA": 3.087}, "terrace's_work_function_eV": {"r²SCAN+rVV10": 4.63, "PBEsol": 4.69, "RPBE": 4.4, "LDA": 4.96}, "bulk_lattices_ang": {"r²SCAN+rVV10": {"a": 3.795}, "PBEsol": {"a": 3.774}, "RPBE": {"a": 3.848}, "LDA": {"a": 3.754}}, "doubts": ["Some of these results are doubtful; see the notes after them."], "notes_on_the_results": {"doubts": ["In r²SCAN+rVV10, spin lowers the thinner slab by 5 meV for each period of step, so that method's values, which are without spin, aren't of its lowest state. The other methods weren't tried with spin.", "The thinner slab moves PBEsol's dipole of -0.006 debye by 0.008, so the dipoles are only rough."]}, "run_times": ["r²SCAN+rVV10 fit of a bulk lattice, in VASP (1 atoms): 94 s on 16 vCPUs (AMD EPYC).", "PBEsol fit of a bulk lattice, in VASP (1 atoms): 28 s on 16 vCPUs (Intel Xeon).", "RPBE fit of a bulk lattice, in VASP (1 atoms): 28 s on 16 vCPUs (AMD EPYC).", "LDA fit of a bulk lattice, in VASP (1 atoms): 46 s on 16 vCPUs (AMD EPYC).", "PBEsol relaxation of a slab, in VASP, 16 runs (6 to 20 atoms): 117 to 2,265 s each on 16 vCPUs (AMD EPYC, Intel Xeon).", "r²SCAN+rVV10 single point of a slab, in VASP, 17 runs (6 to 20 atoms): 178 to 4,604 s each on 16 vCPUs (AMD EPYC, Intel Xeon).", "PBEsol single point of a slab, in VASP, 17 runs (6 to 20 atoms): 206 to 2,287 s each on 16 vCPUs (AMD EPYC, Intel Xeon).", "RPBE single point of a slab, in VASP, 15 runs (6 to 20 atoms): 170 to 1,682 s each on 16 vCPUs (AMD EPYC).", "LDA single point of a slab, in VASP, 15 runs (6 to 20 atoms): 179 to 2,414 s each on 16 vCPUs (AMD EPYC, Intel Xeon)."]}